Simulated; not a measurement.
{"step": "Si(CH3)2(OH)* → Si(CH3)(OH)* + CH3*", "face": "Mo(110)", "about": "Part of a network of reactions for the thermal atomic layer deposition of Mo on itself. The slab was cut from the crystal at rev-vdW-DF2's lattice (a = 3.149 Å), and is 6.7 Å thick, with its lowest 50% of atoms held. In rev-vdW-DF2's tests of this slab with Cl, CO and an adatom, a finer k-mesh than the energies' moved an energy of adsorption by up to 0.03 eV (1.5%), a wider cell (where the site was the same) by 0.02 eV (0.8%), and more held layers by 0.02 eV (0.9%), where the percentages are of those energies' mean size. ", "method": "Plane-wave PAW DFT in our DFT code. rev-vdW-DF2 made the structures and vibrations, from starts that learned potentials proposed, and r²SCAN+rVV10, optB88-vdW and RPBE are single points on those structures. optB88-vdW is close kin to rev-vdW-DF2, so their agreement shows little, and RPBE has no dispersion, so it binds large fragments too weakly. A star marks what is adsorbed. Each fragment is alone in its cell on a clean face, where a film that grows is crowded and rough. Energies are electronic, with no zero-point energy unless they say so. The slab is Mo64, with its lowest 32 atoms held, in a cell of 1.12 nm² by 25 Å, with a dipole correction. Its k-mesh is 2×2 shifted for structures and 3×3 for energies, which are extrapolated from a Gaussian smearing of 0.2 eV. Each energy had a search for lower electronic states. rev-vdW-DF2's also tested for a magnet, and the other methods have spin only where it found one. Wavenumbers are with the slab held still, so by the reduced mass the stretch of a bond to one of its atoms is too low, by up to about half where that atom is much the lighter. Reactants and products are each at their lowest found, and apart, from runs that aren't among those timed here. Atoms count as bonded within 1.22 times the sum of their covalent radii plus 0.1 Å, and hollows of different stacking aren't told apart.", "search": "The learned potential PET-MAD began 18 scans and 40 guesses with the bonds half made, and refined the lowest, which it also tried at 24 other places. Another learned potential climbed from 32 copies of the lowest tops. DFT tried 4 of the lowest paths, and a lower one may exist. Moves between sites and conformers are taken to be faster than the step. One calculator jumped between all these structures, which is the likely cause of any warning on its trajectory's energy.", "known_errors": ["Against 15 barriers of small molecules on Ru, Rh, Ir and NiAl, derived from measurements (three are those of functionals that match molecular beams, one of them RPBE), the mean absolute error was 0.41 eV (46% of the mean size) in rev-vdW-DF2, 0.50 (55%) in r²SCAN+rVV10, 0.35 (39%) in optB88-vdW and 0.16 (18%) in RPBE. On average rev-vdW-DF2 put the 7 from the gas 0.56 eV (77%) too low, the 5 splittings on the surface 0.29 eV (31%) too low and the 3 recombinations 0.28 eV (22%) too high. In rev-vdW-DF2, 29 differences between them of over 0.2 eV (0.87 on average) were 58% off, and 86% had the right sign. So rev-vdW-DF2 missed our pass mark (0.2 eV and 25%, with differences under 50% off and 85% right in sign). RPBE met it. Trends between faces are barely tested. No measured case had a halogen, a precursor or a large ligand, or was on Mo or a silicide.", "A random 162 steps were searched again on PET-MAD alone, about three times as hard and from another seed. In rev-vdW-DF2 its top was over 0.1 eV lower (about 14% of a typical barrier) in 24, and that much higher in 11. Only 10 of the lower ones were converged saddles that lead to the products, and those were at most 0.5 eV lower.", "As a test of the program alone, VASP made r²SCAN+rVV10 single points on the same structures for 1099 steps of smaller fragments without spin. Its barriers differed from our DFT code's by a mean 0.004 eV (0.6% of their mean size), and by at most 0.03."], "outcome": "The top is a saddle that was converged on DFT's forces, with a negative curvature along its mode. DFT relaxations from its two sides gave the structures before and after it. Those could stop at 0.05 eV/Å, so either may be a shelf and no true minimum.", "top_above_the_reactants_eV": {"rev-vdW-DF2": 0.52, "r²SCAN+rVV10": 0.52, "optB88-vdW": 0.57, "RPBE": 0.7, "range": "0.18 eV, 31% of their mean size (0.05 eV without RPBE)"}, "reaction_energy_eV": {"rev-vdW-DF2": -0.37, "r²SCAN+rVV10": -0.41, "optB88-vdW": -0.28, "RPBE": -0.17, "range": "0.24 eV, 78% of their mean size (0.13 eV without RPBE)", "signs": "agree"}, "rates": {"about": "By transition-state theory, at kT/h over the highest in free energy of the top and the two sides, with no tunnelling, diffusion or count of equivalent paths. Where two fragments meet, a constant is per site, and is to be multiplied by both coverages. The adsorbate's atoms vibrate harmonically on a rigid slab, with imaginary modes and those under 50 cm⁻¹ raised to that, which understates the entropy of what is loosely bound.", "°C": [200, 300, 400], "forward": {"rev-vdW-DF2_zero_point_change_to_the_top_eV": -0.05, "rev-vdW-DF2_prefactor_over_the_top_at_300_°C_per_s": "2.8e+12", "log10_rate_constant_per_s": {"rev-vdW-DF2": [7.4, 8.3, 9.0], "r²SCAN+rVV10": [7.4, 8.3, 8.9], "optB88-vdW": [6.8, 7.8, 8.6], "RPBE": [5.4, 6.7, 7.6], "range": [2.0, 1.6, 1.4], "range_without_RPBE": [0.6, 0.5, 0.4]}}, "backward": {"rev-vdW-DF2_zero_point_change_to_the_top_eV": 0.03, "rev-vdW-DF2_prefactor_over_the_top_at_300_°C_per_s": "4.1e+12", "log10_rate_constant_per_s": {"rev-vdW-DF2": [2.9, 4.6, 5.8], "r²SCAN+rVV10": [2.5, 4.3, 5.5], "optB88-vdW": [3.3, 4.9, 6.0], "RPBE": [3.0, 4.7, 5.8], "range": [0.8, 0.6, 0.5], "range_without_RPBE": [0.8, 0.6, 0.5]}}}, "in_rev-vdW-DF2": {"apart": {"Si(CH3)2(OH)*": "Si to 3 Mo; C to 1 Mo; O to 1 Mo", "CH3*": "C to 3 Mo", "Si(CH3)(OH)*": "Si to 3 Mo; O to 2 Mo"}, "along_the_path": {"before": {"eV_against_the_top_on_the_structures_mesh": -0.4, "parting_Si5–C6_Å": 1.91, "bonded": "Si to 3 Mo; O to 2 Mo"}, "top": {"eV_against_the_top_on_the_structures_mesh": 0.0, "parting_Si5–C6_Å": 2.21, "bonded": "Si to 3 Mo; C to 1 Mo; H to 1 Mo; O to 2 Mo"}, "after": {"eV_against_the_top_on_the_structures_mesh": -0.37, "parting_Si5–C6_Å": 2.94, "bonded": "Si to 3 Mo; C to 2 Mo; H to 1 Mo; O to 2 Mo"}}, "at_the_top": {"bonds_to_the_slab_Å": {"Si5–Mo(s)": [2.48, 2.6, 2.78], "C6–Mo(s)": [2.45], "H7–Mo(s)": [2.13], "O10–Mo(s)": [2.31, 2.36]}, "own_bonds_Å": {"C1–Si5": 1.88, "Si5–C6": 2.21, "Si5–O10": 1.82}, "bader_charge_e": -0.55, "bader_charges_e": {"C1": -0.71, "Si5": 1.4, "C6": -0.52, "O10": -1.36}, "work_function_eV": {"clean": 4.84, "with_it": 3.97}, "d_band_centre_of_the_bonded_atoms_when_clean_eV": -0.21, "largest_move_of_a_slab_atom_Å": 0.11, "wavenumbers_cm-1": "274i 97 120 138 152 163 197 225 256 264 347 378 496 528 634 682 711 741 759 836 1199 1228 1311 1396 1406 1419 2479 2919 2938 2997 3017 3026 3546", "structure_Å": "C1 0.00 0.00 3.82; H2 0.56 -0.66 4.50; H3 0.29 1.04 4.01; H4 -1.07 -0.09 4.04; Si5 0.31 -0.39 2.01; C6 0.27 -2.59 2.28; H7 0.11 -3.66 1.93; H8 1.22 -2.59 2.83; H9 -0.57 -2.56 3.00; O10 2.12 -0.40 1.91; H11 2.73 -0.04 2.58; Mo(s) -0.09 -1.79 0.00; Mo(s) -0.92 0.85 0.09; Mo(s) 1.77 0.89 0.03; Mo(s) 0.92 -4.29 0.06; Mo(s) 2.80 -1.70 0.05"}}, "run_times": ["a search for a fragment's poses with the learned potential PET-MAD (75 atoms): 289 s on 16 vCPUs (AMD EPYC).", "a search for a step's saddles with the learned potential PET-MAD (75 atoms): 1,470 s on 16 vCPUs (Intel Xeon).", "rev-vdW-DF2 search for a saddle and its ends in our DFT code, with the learned potential PET-MAD choosing the steps, 2 runs (75 atoms): 681 to 1,507 s each on 16 vCPUs (AMD EPYC, Intel Xeon).", "rev-vdW-DF2 relaxation of a slab in our DFT code (64 atoms): 29 s on 16 vCPUs (AMD EPYC).", "rev-vdW-DF2 single point on a slab in our DFT code, with a search for lower electronic states, 3 runs (64 to 75 atoms): 20 to 1,005 s each on 16 vCPUs (AMD EPYC, Intel Xeon).", "r²SCAN+rVV10 single point on a slab in our DFT code, with a search for lower electronic states, 2 runs (64 to 75 atoms): 166 to 172 s each on 16 vCPUs (AMD EPYC).", "optB88-vdW single point on a slab in our DFT code, with a search for lower electronic states, 2 runs (64 to 75 atoms): 41 to 69 s each on 16 vCPUs (AMD EPYC).", "RPBE single point on a slab in our DFT code, with a search for lower electronic states, 2 runs (64 to 75 atoms): 45 s each on 16 vCPUs (AMD EPYC).", "searches for saddles and their ends with a learned potential, and not DFT (75 atoms): 21 s on one shared H100.", "rev-vdW-DF2 force constants of an adsorbate by finite differences in our DFT code, 2 runs (75 atoms): 596 to 1,218 s each on 16 vCPUs (AMD EPYC, Intel Xeon)."]}